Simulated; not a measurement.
{"formula": "C19H10ClNO4", "space_group": "Cc", "property": "spin–orbit splittings at the band edges", "method": {"name": "r²SCAN with spin–orbit coupling", "program": "dft", "known_error": "In our tests on 11 semiconductors with no atom heavier than tellurium, r²SCAN's split-off energies were typically 5% under the measured ones (in Carrier and Wei, arXiv:cond-mat/0403409), while its gaps are usually too narrow, and its spin splittings have had only one test against measurement (Sakano et al., arXiv:1205.3005)."}, "notes": ["The bands, and so the gap, were made self-consistent with spin–orbit coupling, with no atom moved.", "Coordinates of k are in the reciprocal axes of the conventional cell."], "caution": "The crystal's structure or ground state is in some doubt; see the notes after the results.", "values": {"r²SCAN_gap_without_the_coupling_eV": 1.34, "r²SCAN_gap_with_the_coupling_eV": 1.34, "valence_top_at": "near k = (0, 0.17, 0)", "conduction_bottom_at": "Γ", "valence_spin_splitting_meV": 0, "conduction_spin_splitting_meV": 0, "conduction_spin_splitting_coefficient_α_eV_Å": "under 0.05"}, "structure": {"cell": {"a": 10.869, "b": 10.127, "c": 13.522, "beta": 108.58}, "sites": [["C", "4a", 0, 0.0147, 0], ["C", "4a", 0.0025, 0.3208, 0.6539], ["C", "4a", 0.0449, 0.0444, 0.1099], ["C", "4a", 0.0781, 0.328, 0.2982], ["C", "4a", 0.0926, 0.2952, 0.514], ["C", "4a", 0.104, 0.2812, 0.6189], ["C", "4a", 0.1013, 0.3528, 0.0344], ["C", "4a", 0.143, 0.3795, 0.1418], ["C", "4a", 0.1796, 0.3819, 0.9745], ["C", "4a", 0.1844, 0.2679, 0.367], ["C", "4a", 0.2014, 0.253, 0.4774], ["C", "4a", 0.2637, 0.4371, 0.1887], ["C", "4a", 0.3004, 0.4383, 0.0217], ["C", "4a", 0.3442, 0.4662, 0.1289], ["C", "4a", 0.3769, 0.1126, 0.9802], ["C", "4a", 0.3904, 0.1245, 0.0854], ["C", "4a", 0.4644, 0.1374, 0.8337], ["C", "4a", 0.4709, 0.4783, 0.6717], ["C", "4a", 0.4777, 0.1533, 0.9444], ["H", "4a", 0.0077, 0.0409, 0.2551], ["H", "4a", 0.0105, 0.3079, 0.7353], ["H", "4a", 0.0062, 0.3097, -0.0008], ["H", "4a", 0.1419, 0.0838, 0.1408], ["H", "4a", 0.1494, 0.3597, 0.8918], ["H", "4a", 0.1919, 0.238, 0.6714], ["H", "4a", 0.2964, 0.4624, 0.2709], ["H", "4a", 0.2892, 0.0715, 0.9261], ["H", "4a", 0.3134, 0.0905, 0.1136], ["H", "4a", 0.4595, 0.1353, 0.6548], ["O", "4a", 0.0597, 0.0287, 0.9386], ["O", "4a", 0.3016, 0.2062, 0.5383], ["O", "4a", 0.3653, 0.0964, 0.7692], ["O", "4a", 0.3755, 0.4637, 0.9602], ["N", "4a", 0.0555, 0.3539, 0.196], ["Cl", "4a", 0.3027, 0.1948, 0.326]], "relaxed_in": "r²SCAN+rVV10", "starting_structure": "a measured one from the Crystallography Open Database"}, "ground_state": {"method": "r²SCAN+rVV10", "program": "dft", "energy_above_hull_meV_per_atom": 286, "magnetic_order": "none"}, "notes_on_the_results": {"notes": ["Without the coupling, neither edge is a threefold level that lies clear of the other bands, so no split-off energy is given.", "Spins at the valence edge: the band's two branches lie within 1 meV of each other. The edge lies 0.103 Å⁻¹ from Γ, where time reversal makes them meet, and 1.4 meV higher than the band there. That is more than the splitting, so the edge has been moved by something else, and no linear coefficient describes it.", "Spins at the conduction edge: the band's two branches lie within 1 meV of each other. Near Γ they have no splitting that is linear in k, or one with a coefficient under 0.05 eV Å.", "The remaining notes are on the crystal's structure and ground state.", "In our tests on crystals of molecules, so narrow a gap in r²SCAN+rVV10 was typically 25 to 40% narrower than HSE06's, which may itself be too narrow."]}, "run_times": {"this_property": ["r²SCAN single point, 2 runs (70 atoms): 15 s (18 k-points) and 62 s (60 k-points) on 16 vCPUs (Intel Xeon).", "r²SCAN single point with band energies, 2 runs (70 atoms, 18 k-points): 29 s (bands at 21 k-points) and 71 s (bands at 52 k-points) on 16 vCPUs (Intel Xeon).", "r²SCAN+SOC single point with band energies (70 atoms, 18 k-points, with a search for the band edges over many further k-points): 3.9 min on 16 vCPUs (Intel Xeon).", "Together these used 1.8 vCPU-hours."]}}